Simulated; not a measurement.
{"formula": "Sc3GaTe6", "space_group": "Cmc2_1", "property": "band gap", "method": {"name": "HSE06, without phonons or spin–orbit coupling, but for the values that name the coupling", "program": "dft", "known_error": "In our tests on 150 semiconductors to which it gave 1 to 4 eV, HSE06 missed the measured gap by 0.3 eV on average, and was up to about 1 eV too narrow in ionic ones."}, "notes": ["HSE06's band edges were sought on its k-mesh, at points where the ground state's bands lie at or near their edges, and where its own levels pointed to a narrower gap. So a place that symmetry doesn't fix is usually taken from those bands, and is only rough.", "The change that spin–orbit coupling makes to the gap is from HSE06 made self-consistent with it.", "In our tests on 16 gaps under 4 eV, HSE06 with the coupling was 0.2 eV narrower than measured on average, and it can be 1 eV narrower in an ionic crystal.", "Coordinates of k are in the reciprocal axes of the conventional cell."], "structure": {"cell": {"a": 11.577, "b": 14.314, "c": 6.951}, "sites": [["Sc", "4a", 0, 0.0924, 0], ["Sc", "8b", 0.1815, 0.4036, 0.11], ["Ga", "4a", 0, 0.2938, 0.6392], ["Te", "4a", 0, 0.2793, 0.267], ["Te", "4a", 0, 0.462, 0.7975], ["Te", "8b", 0.1648, 0.039, 0.3017], ["Te", "8b", 0.1721, 0.225, 0.8374]], "relaxed_in": "r²SCAN+rVV10", "starting_structure": "a calculated one from the Alexandria database"}, "values": {"band_gap_eV": 1.05, "gap_type": "indirect", "valence_top_at": "zone-boundary point k = (0, 1, 0)", "conduction_bottom_at": "near k = (0, 0, 0.31)", "least_direct_gap_eV": 1.22, "least_direct_gap_at": "zone-boundary point k = (0, 1, 0)", "band_gap_with_spin_orbit_eV": 0.96, "least_direct_gap_with_spin_orbit_eV": 1.12}, "ground_state": {"method": "r²SCAN+rVV10", "program": "dft", "energy_above_hull_meV_per_atom": 108, "band_gap_eV": 0.65, "band_gap_with_spin_orbit_eV": 0.58, "magnetic_order": "none"}, "run_times": {"this_property": ["HSE06 single point with band energies (20 atoms, 36 k-points, bands at 3 k-points): 6.6 min on 32 vCPUs (AMD EPYC).", "HSE06 single point with band energies (20 atoms, 8 k-points, bands at 1 k-point): 91 s on 16 vCPUs (AMD EPYC).", "HSE06+SOC single point with band energies (20 atoms, 8 k-points, bands at 1 k-point): 42 min on 8 vCPUs (AMD EPYC).", "Together these used 9.6 vCPU-hours."]}}